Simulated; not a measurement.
{"formula": "LiF3", "space_group": "R-3m", "property": "band gap", "method": {"name": "HSE06, without phonons or spin–orbit coupling, but for the values that name the coupling", "program": "dft"}, "notes": ["HSE06's band edges were sought on its k-mesh, at points where the ground state's bands lie at or near their edges, and where its own levels pointed to a narrower gap. So a place that symmetry doesn't fix is usually taken from those bands, and is only rough.", "Coordinates of k are in the reciprocal axes of the conventional cell.", "The remaining notes are on the crystal's structure and ground state.", "DFT overbinds the F₃⁻ ion. In our test of the free ion, F⁻ and F₂ bind by 1.03 eV in CCSD(T), but by 1.76 in r²SCAN and 1.24 in HSE06. So a crystal that holds it can seem more stable than it is, by about that difference for each ion. In our tests on three salts of Br₃⁻ and I₃⁻, which are measured from the solid halogens, r²SCAN and HSE06 differed by under 0.1 eV, against 0.6 to 0.7 for those of F₃⁻."], "values": {"band_gap_eV": 4.03, "gap_type": "indirect", "valence_top_at": "near k = (0.12, 0.13, 1.5)", "conduction_bottom_at": "zone-boundary point k = (0, 0, 1.5)", "least_direct_gap_eV": 4.06, "least_direct_gap_at": "zone-boundary point k = (0, 0, 1.5)", "band_gap_with_spin_orbit_eV": 4.02}, "structure": {"cell": {"a": 3.082, "c": 15.765}, "sites": [["Li", "3a", 0, 0, 0], ["F", "3b", 0, 0, 0.5], ["F", "6c", 0, 0, 0.3927]], "relaxed_in": "r²SCAN", "starting_structure": "a calculated one from the Alexandria database"}, "ground_state": {"method": "r²SCAN", "program": "dft", "energy_above_hull_meV_per_atom": 102, "band_gap_eV": 2.53, "magnetic_order": "none"}, "notes_on_the_results": {"notes": ["The gap with spin–orbit coupling is HSE06's, less the 0.01 eV that the coupling takes from the gap in r²SCAN on this structure."], "on_the_method": {"known_error": "In our tests on ten ionic halides to which it gave 4 to 6 eV, HSE06 was 1.1 to 2.6 eV narrower than the measured band gap."}}, "run_times": {"this_property": ["HSE06 single point with band energies (4 atoms, 256 k-points, bands at 1 k-point): 6 s on 16 vCPUs (Intel Xeon).", "r²SCAN+SOC single point with band energies (4 atoms, 256 k-points, with a search for the band edges over many further k-points): 8 s on 4 vCPUs (Intel Xeon).", "Together these used 2.1 vCPU-minutes.", "Of these, the runs added for a study of the band edges with spin–orbit coupling (methods run: r²SCAN+SOC) used 32 vCPU-seconds.", "A calculation may also rest on runs that weren't added for it."]}}